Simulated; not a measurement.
{"formula": "K2RaSnTe4", "space_group": "I-42m", "property": "Bader charges", "method": {"name": "r²SCAN+rVV10, with Bader's analysis of the density", "program": "our DFT code", "known_error": "In our tests on over 100 crystals, our DFT code's and VASP's mean charges of an element differed by 0.01 e in the median, and by about 0.3 e at most, in perchlorates, where our DFT code's match a calculation with all the electrons."}, "notes": ["A Bader charge is not an oxidation state: in a salt it's usually smaller, and in an alloy it also counts how the atoms share the space.", "Our own script averages the atoms' charges, and gives any maximum of the density on a bond between two like atoms of a non-metal or metalloid to those atoms.", "The values leave out spin–orbit coupling.", "The remaining notes are on the crystal's structure and ground state.", "Nearly all the compounds of Ra from which the hull is built are copies of like elements' compounds, so a missing competing phase is likelier than usual.", "Without spin–orbit coupling, a narrow gap in r²SCAN+rVV10 of a compound of Sb, Te, Hg or Tl can be too wide as well as too narrow."], "structure": {"cell": {"a": 8.426, "c": 8.512}, "sites": [["K", "4c", 0, 0.5, 0], ["Ra", "2a", 0, 0, 0], ["Sn", "2b", 0, 0, 0.5], ["Te", "8i", 0.193, 0.193, 0.3139]], "relaxed_in": "r²SCAN+rVV10", "starting_structure": "a calculated one, made by putting other elements into a structure from the Materials Project or the Crystallography Open Database, with its cell estimated from like compounds, by learned potentials and a fit to DFT's volumes"}, "values": {"mean_charges_e": {"K": 0.79, "Ra": 1.44, "Sn": 0.76, "Te": -0.95}, "mean_basin_volumes_Å3": {"K": 22.3, "Ra": 33.8, "Sn": 25.0, "Te": 49.7}}, "ground_state": {"method": "r²SCAN+rVV10", "program": "our DFT code", "energy_above_hull_meV_per_atom": 0, "magnetic_order": "none"}, "run_times": {"this_property": ["Our DFT code, r²SCAN+rVV10 single point with Bader charges (8 atoms, 5×5×5 k-mesh): 46 s on 4 vCPUs (Intel Xeon)."]}}